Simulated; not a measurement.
{"formula": "FeIr7", "space_group": "Fm-3m", "property": "surface energy and work function", "of": {"face": "(1 1 1)", "terminations": ["4 Ir, with FeIr3 at 2.21 Å beneath it as cut", "FeIr3, with 4 Ir at 2.21 Å beneath it as cut"]}, "method": {"name": "r²SCAN on a slab", "program": "dft", "known_error": "In our r²SCAN tests on four faces of Fe and Ni, work functions were 0.25 to 1.0 eV too low, and Fe's mean surface energy matched measurement; other magnets' are untested."}, "notes": ["The slab was started in the crystal's magnetic order, and no other was tried at the face.", "The surface stress is rough: in our test on one face of a metal, it went from 0.8 to 1.9 N/m with the mesh and the thickness.", "The moments are sizes, for each element's outermost atoms, however deep those lie. Each is within a sphere whose radius is about 0.4 of its atom's shortest bond, so a change in that bond at the face changes the value by that alone.", "The cut breaks 35.4 Ir–Ir (2.71 Å) and 11.8 Fe–Ir (2.71 Å) bonds per nm², for the two new faces together.", "The slab's two sides differ, so its energy and stress are their means, and any pair of numbers is in the order of the terminations.", "The slab is bare and stoichiometric. A learned potential (PET-OMat) chose its cut and starting positions, from which r²SCAN relaxed it, with its middle held. A reconstruction may have been missed, and no other thickness was tried.", "The values leave out spin–orbit coupling.", "The remaining notes are on the crystal's structure and ground state.", "r²SCAN can give a metal moments that are too large, or that the real one lacks, and can choose the wrong order."], "caution": "The crystal's structure or ground state is in some doubt; see the notes after the results.", "structure": {"cell": {"a": 7.657}, "sites": [["Fe", "4a", 0, 0, 0], ["Ir", "4b", 0.5, 0.5, 0.5], ["Ir", "24d", 0, 0.25, 0.25]], "relaxed_in": "r²SCAN", "starting_structure": "a calculated one from the Alexandria database", "slab": {"atoms": 48, "thickness_A": 13.3, "surface_cell": {"a": 5.42, "b": 9.37, "gamma": 90.0}}}, "values": {"mean_surface_energy_J_per_m2": 2.44, "work_function_eV": [5.47, 5.34], "mean_tensile_surface_stress_averaged_over_directions_N_per_m": 4.2, "outer_atoms_move_out_from_slab_middle_A": [{"Ir": -0.07}, {"Fe": -0.03, "Ir": -0.06}], "moment_within_spheres_of_topmost_atoms_μB": [{"Fe": 3.41}, {"Fe": 3.44}], "their_moment_within_spheres_in_the_crystal_μB": [{"Fe": 3.39}, {"Fe": 3.39}]}, "ground_state": {"method": "r²SCAN", "program": "dft", "energy_above_hull_meV_per_atom": 0, "magnetic_order": "antiferromagnetic"}, "notes_on_the_results": {"notes": ["The remaining notes are on the crystal's structure and ground state.", "In its magnetic order, a distortion strains the crystal by up to 0.3%, which is averaged out in the structure that is given."]}, "run_times": {"this_property": ["The learned potential PET-OMat, first guess at the structure, which DFT may not use (16 atoms): 9 s on 4 vCPUs (Intel Xeon).", "The learned potential PET-OMat, screening and relaxations of candidate slabs, 3 runs (at most 96 atoms): from 25 s (1 face) to 41 s (7 faces) on 16 vCPUs (Intel Xeon), summing to 92 s.", "r²SCAN relaxation in a fixed cell, 3 runs (spin-polarised, cell with vacuum, 4 steps): from 57 s (32 atoms, 49 k-points) to 4.6 min (48 atoms, 28 k-points) on 16 vCPUs, summing to 7.3 min.", "r²SCAN relaxation in a fixed cell (32 atoms, 35 k-points, spin-polarised, cell with vacuum, 5 steps): 6 s on one H100 GPU.", "r²SCAN single point (48 atoms, 60 k-points, spin-polarised, cell with vacuum): 9 s on one H100 GPU.", "r²SCAN single point, 5 runs (spin-polarised): from 32 s (16 atoms, 900 k-points) to 2.9 min (32 atoms, 80 k-points, cell with vacuum) on 16 vCPUs (AMD EPYC), summing to 6.9 min.", "r²SCAN single point (32 atoms, 80 k-points, spin-polarised, cell with vacuum): 8.4 min on 4 vCPUs (Intel Xeon Platinum 8488C).", "Together these used 4.8 vCPU-hours and 15 s of an H100.", "These runs were for 4 cuts of its faces together."]}}